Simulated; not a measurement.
{"formula": "SrGa2", "space_group": "P6/mmm", "property": "orbital make-up of the electronic states", "method": {"name": "r²SCAN, with Löwdin's projections of the states", "program": "our DFT code", "known_error": "In our tests on 61 crystals, our DFT code and VASP agreed within 0.05 eV on a centre and 1 point on a share nine times in ten, but another choice of orbitals often changes a share by 10 to 60% of itself, and typically moves a centre by 0.1 eV, or by 0.3 for an early metal's d and 0.7 for a metal's p."}, "notes": ["Our DFT code projects the states on free atoms' orbitals, made orthogonal by Löwdin's method, and our own script averages over energy, so counts and shares are approximate.", "A shell's centre is the mean energy of the middle 80% of its filled states, over all its element's atoms, and its marks are the means around their 10% and 90% points. Its count includes its share of the bonds, so a formally empty shell has one too.", "Energies are from the Fermi level, and states are counted down to −17 eV. A shell may have gaps between its marks, so its centre is a mean and needn't be a level. Weight in a distant band can pull a mark far out, and the centre too.", "Densities of states are of both spins, and are converged to about 5%, except beside narrow peaks and in dips. Those at the Fermi level are averaged over about 0.1 eV, so beside a steep edge they take in its tail.", "The rest of the states lies in shells that aren't named, such as most elements' outer s, or in no orbital, as between the atoms. Most metals' empty p shells aren't projected on, so their neighbours' counts and shares take in part of that weight.", "The empty d shell of Sr is projected on for the shares, and not for the counts.", "The d shell of Sr is wide enough to take in part of the neighbours' states, so its weight at the Fermi level can be too high."], "caution": "The crystal's structure or ground state is in some doubt; see the notes after the results.", "values": {"filled_shells": {"Ga 4s": {"electrons_per_atom": 1.1, "centre_eV": -6.45, "lower_mark_eV": -8.6, "upper_mark_eV": -2.8}, "Ga 4p": {"electrons_per_atom": 2.6, "centre_eV": -2.11, "lower_mark_eV": -6.4, "upper_mark_eV": -0.4}}, "states_at_the_fermi_level_per_eV_per_atom": 0.38, "mean_states_per_eV_per_atom_in_ranges_from_the_fermi_level": {"−1.5 to 0 eV": 0.61, "−0.3 to 0 eV": 0.44, "0 to 0.3 eV": 0.36, "0 to 1.5 eV": 0.33}, "shares_at_the_fermi_level_percent": {"Ga 4p": 63, "Sr 4d": 33, "Ga 4s": 1, "the rest": 3}, "states_at_the_fermi_level_per_eV_per_atom_of_its_element": {"Sr 4d": 0.38, "Ga 4s": 0.007, "Ga 4p": 0.36}}, "structure": {"cell": {"a": 4.313, "c": 4.78}, "sites": [["Sr", "1a", 0, 0, 0], ["Ga", "2d", "1/3", "2/3", 0.5]], "relaxed_in": "r²SCAN", "starting_structure": "a calculated one from the Materials Project"}, "ground_state": {"method": "r²SCAN", "program": "our DFT code", "energy_above_hull_meV_per_atom": 0, "magnetic_order": "none"}, "notes_on_the_results": {"notes": ["Within 1.5 eV of the Fermi level the density of states, per eV and atom and averaged over about 0.1 eV, is highest (0.77) at −0.90 eV. It stays above half of that from −2.28 to −0.03 eV. Within 1.5 eV of the Fermi level it is lowest (0.27) at +0.55 eV.", "The remaining notes are on the crystal's structure and ground state.", "Learned potentials relaxed some other structures of this formula and put them higher, and DFT didn't calculate them, so one may still be lower."]}, "run_times": {"this_property": ["Our DFT code, r²SCAN single point with density of states, 2 runs (3 atoms, 800 k-points, 4,536-point k-mesh for the density of states): 12 s each on 4 vCPUs (AMD EPYC).", "Of these, the runs added for the analysis of the shells used 48 vCPU-seconds.", "Of these, the runs added for the analysis of the Fermi level used 48 vCPU-seconds."]}}